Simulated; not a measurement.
{"film": "Rh", "face": "Rh(111)", "precursor": "Rh(cod)Cp", "co_reactants": ["HI", "H2"], "abbreviations": {"cod": "1,5-cyclooctadiene, C8H12", "CpH": "cyclopentadiene, C5H6", "Cp": "cyclopentadienyl, C5H5"}, "about": "A calculated cycle of thermal atomic layer deposition (ALD), in growth on one face of the film itself, so it says nothing of nucleation on another material. Its values are calculated, and use a measurement only where they say so. The precursor and the process may never have been tried, and volatility wasn't calculated. * marks an adsorbed species, (g) a gas and (s) a solid. Formulas show which atoms are joined, and no multiple bonds.", "caveat": "In rev-vdW-DF2's tests of this slab with Cl, CO and an adatom, a finer k-mesh than the energies' moved an energy of adsorption by up to 0.01 eV (0.6%), a wider cell (where the site was the same) by 0.04 eV (2.1%), and more held layers by 0.06 eV (3.0%), where the percentages are of those energies' mean size. The clean slab has no moment in rev-vdW-DF2, but r²SCAN+rVV10 has a magnetic state that is 3 meV an atom lower, which isn't used.", "series": ["Thermal ALD on Rh(111) with HI and then H2, in which the metal's precursor changes", "Thermal ALD on Rh(111) from Rh(cod)Cp, in which the co-reactant changes", "Thermal ALD from Rh(cod)Cp and HI and then H2, in which the film or its face changes"], "conditions": "Rh(cod)Cp at 10 Pa for 2 s, then HI at 100 Pa for 10 s, then H2 at 100 Pa for 10 s, each followed by 5 s in vacuum.", "method": {"slab": "The slab was cut from the crystal at rev-vdW-DF2's lattice (a = 3.811 Å), and is 6.6 Å thick, with its lowest 50% of atoms held.", "dft": "Plane-wave PAW DFT in our DFT code. Each adsorbed fragment and each step was calculated alone on a slab about 11 to 14 Å wide. Learned potentials proposed poses and paths, and rev-vdW-DF2 gave the structures and the adsorbates' harmonic vibrations. r²SCAN+rVV10, optB88-vdW and RPBE are single points on those. optB88-vdW is close kin to rev-vdW-DF2, so their agreement shows little. RPBE has no dispersion, and can leave a molecule unbound on those structures, which acts as a false barrier to its landing, so its kinetics means little for bulky precursors.", "network": "The steps were listed by rule: the loss of each ligand, the scissions of small fragments, chosen transfers of H and of ligands, and the ways to volatile products. A step outside that list may be faster. A metal complex or silane that any of our cycles doses is taken only in the pose in which it lands, even where a step makes it on the face. Some have a form that is lower by 0.2 to about 2 eV, so such a step can be far too slow. A larger ligand breaks down only by the one or two routes that a rough search with the learned potential PET-MAD found easiest, and takes H in one order. That choice matters: for one Ru precursor, adding other cycles' carbon fragments cut the growth 7 to 600 times, and the precursor's own deposition thousands of times.", "rates": "Harmonic transition-state theory, on the adsorbates' own modes less a saddle's lowest, with those under 50 cm⁻¹ raised to that, and ideal gases with their full entropy. There's no tunnelling, and equivalent paths count once. Diffusion and a molecule's landing in its adsorbed state are assumed to have no barrier. An atom joins or leaves a solid, with no barrier, as a bare adatom. On a flat face a lone one usually lies well above the solid, so the last ligand may leave more easily at a real step or island. A metal atom can also do so with one of the face's O, as at a kink, and in a further run with one halogen. Either can give etching, which may or may not be real. Where DFT's layers of a compound film's own elements, or of Al or Zn, gather into islands, atoms also pass straight between those and the solids, which can speed etching as well as growth, though a step's values are a lone adatom's. Other atoms first have to leave theirs.", "simulation": "Our own mean-field rate equations, with 15 sites a nm² and nothing fitted to measurements, ran from the clean face for up to 100 cycles. Residues can go on building up for thousands, so even a growth that isn't marked as still changing may later fall, or stop. By-products never return, one with a metal, Si or B but no C or H leaves no faster than its vapour pressure in that functional allows (where it isn't also a reactant, and the calculated solids and 100 Pa of O2 can make it up; RPBE's is often many powers of ten above the others', and can give false etching), and the face keeps its structure. In a cycle, residues stay on top and block the face, and a solid that their chemical potentials favour is only noted. The precursor was also run by itself, on the steps that all its cycles on this face share, and once more with its metal's carbides, nitrides, oxides and phosphides free to grow and one atomic layer of the film within reach. Any carbon of its own can also become graphite, with no barrier, in a third such run, and in no other. In those three its own O, and its N except on a nitride, are crowded as its other fragments are. No other solid has a surface of its own, so the model can miss the growth of an oxide that ends a real window. The cycles ended sooner only where they repeated exactly, or were very slow to integrate. Any others are marked as still changing if their deposit varied by over 5% plus 0.005 atoms a nm² in the last 30, unless they swing. A swing's mean can depend on the time steps. Bare foreign adatoms that are under 1e-20 a site name no solid, unless the face also holds islands of them, or bare carbon chains.", "crowding": "A fragment's binding weakens as in DFT's layers of it, or of one with the same two or more atoms other than H, and steeply beyond the densest, which a small cell can make too sharp for a large ligand. Any other, and NH3, is raised by the layer's spreading pressure times its van der Waals footprint, and if it's volatile by at most its binding. Any attraction in DFT's layers is left out, unless single atoms gather into islands. A gas with a calculated vapour pressure counts as volatile above 1e-4 Pa, a sharp switch that can itself start or stop the growth. Only this cycle's own layers lend their curves, so another cycle on this face may crowd the same fragment differently. A molecule that may lie on top of the layer takes almost no room, so one that evaporates slowly can pile up past a layer. A metal complex's saddle is raised as its reactants are, and any other by the mean of its two sides. There are no hydrogen bonds between unlike species, so NH3 and H2O are hindered too much. In 5678 of our rev-vdW-DF2 calculations of a fragment or a saddle in a layer of another, made after this rule was chosen, the mean rise was 0.52 eV, and 0.80 eV by this rule, whose mean error was 0.50 eV (77% of the rises' mean size). 40% of those layers were of O, CO, Cl or F, and 75% on pure metals. A full layer can jam, since a step's products need their whole size in it, which can give a false lack of growth. Growth can be very sensitive to those sizes: making one residue 7% smaller cut one cycle's a hundredfold, and giving fragments that differ only in H their own sizes, in place of one, moved some onsets by over 200 K, in several functionals alike. The model also assumes that H crowds only H, that bare metal atoms crowd only each other, that a co-reactant's own O, N, halogen, Si, B, Al or Zn species crowd only each other (but for O beside a halide or oxide precursor), and that all the rest crowd each other. In DFT's layers those groups do crowd each other. The assumption stands in for a real layer's defects and for reactions on top of it, so the groups' amounts can add up to more than a real face holds. One further run has a single group. Where a layer was calculated in two cells, and its lone fragment binds more strongly in the wider one than in the narrower, that gain counts as part of the crowding here, also for the fragments that take its curve, and so isn't in the printed steps."}, "checks_against_measurements": ["This model missed our pass mark against published processes (70% of each outcome right, and temperatures within 50 K, better than guessing their median and 75% in order). So did an earlier version, whose cases guided its changes. It ran at its own doses, on flat faces, and is fitted to no case, but wasn't built blind to any. Growth counted, self-limited or not, at any temperature that the paper tried, unless one foreign solid stayed favoured. The figures are rev-vdW-DF2's. Its new cases are too few for a pass. Of 6 processes that grew the metal, it grew it in 3, but all of those are just old cases with one more dose. In 6 that grew an oxide or a nitride, it grew no metal, but nothing else either. For 7 precursors, its temperatures of decomposition were a mean 219 K from the published ones (42% of the absolute temperature; +162 K with its sign), or 120 K (23%; +40 K) if their carbon can become graphite, against 85 K for guessing their median. Many of the published ones are only upper bounds, and one is disputed. On the old cases, which are no test of the changes, it grew the metal in 19 of the 24 that did (RPBE in 4, and rev-vdW-DF2 in 2 if every adsorbate crowds every other), and wrongly in 3 of the 11 that didn't. It was off by 78 K (16%; +58 K) in 18 lowest reported temperatures of growth, against 47 K for guessing, and by 267 K (50%; +255 K) in 8 of decomposition, or 126 K (24%; +37 K) with graphite, against 86 K. Temperatures outside 50 to 650 °C count as those ends, and without graphite 9 of the 15 precursors didn't decompose below 650 °C. Most of the processes that grew the metal burn the ligands of Ru, Rh or Ir, and none confirms the model's growth from a chloride, or of a silicide or an aluminide.", "Against the tabulated enthalpies of 26 whole reactions of 12 precursors (halides, carbonyls and RuO₄), for each molecule of precursor, the mean absolute error was 1.57 eV (47% of the mean size) in rev-vdW-DF2, 1.59 (47%) in r²SCAN+rVV10, 1.94 (57%) in optB88-vdW and 1.76 (52%) in RPBE. Every one was too far uphill in every method, so the methods' spread doesn't show this error. VASP repeated three of them in all but RPBE, and was a further 0.05 to 0.36 eV uphill (2% to 13% of the error). In rev-vdW-DF2, 93 differences between them of over 0.3 eV (5.1 on average) were 15% off, and 95% had the right sign. So rev-vdW-DF2 missed our pass mark (0.5 eV and 15%). For 3 that burn two precursors' ligands, the mean absolute error was 5.53 eV (8.9% of the mean size) in rev-vdW-DF2, 4.46 (7.1%) in r²SCAN+rVV10, 5.67 (9.1%) in optB88-vdW and 4.88 (7.8%) in RPBE. So rev-vdW-DF2 missed our pass mark (the same).", "Against 15 barriers of small molecules on Ru, Rh, Ir and NiAl, derived from measurements (three are those of functionals that match molecular beams, one of them RPBE), the mean absolute error was 0.41 eV (46% of the mean size) in rev-vdW-DF2, 0.50 (55%) in r²SCAN+rVV10, 0.35 (39%) in optB88-vdW and 0.16 (18%) in RPBE. On average rev-vdW-DF2 put the 7 from the gas 0.56 eV (77%) too low, the 5 splittings on the surface 0.29 eV (31%) too low and the 3 recombinations 0.28 eV (22%) too high. In rev-vdW-DF2, 29 differences between them of over 0.2 eV (0.87 on average) were 58% off, and 86% had the right sign. So rev-vdW-DF2 missed our pass mark (0.2 eV and 25%, with differences under 50% off and 85% right in sign). RPBE met it. Trends between faces are barely tested. No measured case had a halogen, a precursor or a large ligand, or was on Mo or a silicide.", "Against 9 binding energies of H, O and small molecules on Ru, Rh and Ir, derived from measurements, the mean absolute error was 0.33 eV (29% of the mean size) in rev-vdW-DF2, 0.49 (43%) in r²SCAN+rVV10, 0.33 (29%) in optB88-vdW and 0.29 (25%) in RPBE. In rev-vdW-DF2, all of them were too strong. RPBE's error is mostly that of NH₃ and two alkanes, which it binds too weakly or not at all. In rev-vdW-DF2, 7 differences between them of over 0.2 eV (0.61 on average) were 25% off, and 100% had the right sign. So rev-vdW-DF2 missed our pass mark (0.2 eV and 25%, with differences under 50% off and 85% right in sign). Trends between faces are barely tested. No measured case had a halogen, a precursor or a large ligand, or was on Mo or a compound."], "this_network": {"fragments": 71, "steps": {"with a saddle": 85, "with no saddle on their lowest proposed path": 1, "with an estimated top": 3, "dropped, since a fragment of theirs falls apart by itself": 1}, "layers": 10}, "how_steps_are_given": "Each functional's list is the reaction energy and the barrier (electronic, in eV), and log10 of the rate constant per second at 200, 300 and 400 °C. All are for the bare face, and count from reactants that lie apart, so crowding changes them. A rate is the constant times each reactant's coverage, and a landing's is for one site at its dose's pressure. The bonds and the prefactor are rev-vdW-DF2's, and the prefactor goes with the electronic barrier at 300 °C. The lists of fastest steps rank only scissions, chosen transfers and desorption, and not additions or most other reverse steps, which may be faster.", "cycle": {"simulation": "rev-vdW-DF2's at 350 °C", "outcome": "self-limited growth", "its last cycle's balance for each Rh atom, to two figures, without traces but with side reactions, which an endless supply of gas can make huge": "Rh(cod)Cp(g) + 30000 HI(g) → Rh(s) + 0.29 C2H4(g) + 15000 H2(g) + 15000 I2(g) + 12 CH4(g) + 2.3 I(g)", "doubt": "For its gases to leave at 350 °C, the model's crowding has to weaken their binding: I2's by at least 2.4 eV and I's by at least 1.5 eV. On a real face they may stay, or react in another way.", "route": "One closed route along that cycle's net flows, for one unit of Rh. Others run beside it, so its net reaction needn't be the balance. On balance this route takes up no HI.", "net": {"reaction": "Rh(cod)Cp(g) + 35/2 H2(g) → Rh(s) + 13 CH4(g)", "electronic energy, and free energy at 200, 300 and 400 °C with each gas at 1 bar, in eV": {"rev-vdW-DF2": [-13.93, -9.24, -8.79, -8.28], "r²SCAN+rVV10": [-15.61, -10.92, -10.47, -9.96], "optB88-vdW": [-13.93, -9.23, -8.78, -8.27], "RPBE": [-15.84, -11.15, -10.7, -10.18]}, "agreement": "The functionals agree on the sign at 300 °C, where they differ by up to 1.92 eV, or 20% of its mean size.", "by_other_methods": {"about": "Enthalpy at 298 K, partly from measurement. The gases and the solid's free atoms are in each method, in Gaussians, with rev-vdW-DF2's vibrations. The atoms condense by their elements' measured enthalpies of sublimation (CRC Handbook, 2000), and a compound forms from its elements in rev-vdW-DF2. It has no spin–orbit coupling, whose lowering of a heavy atom would put deposition further downhill. No rate or simulation uses it. Against the tabulated enthalpies of 12 reductions of gaseous halides and oxides by H₂, the mean absolute error was 0.46 eV (20% of the mean size) in ωB97M-V, 0.55 (23%) in ωB97M(2) and 0.35 (15%) in CCSD(T). So ωB97M-V missed our pass mark (0.5 eV and 15%). On the 26 reactions by which the slabs' methods were checked, the mean absolute error was 0.72 eV (21% of the mean size) in ωB97M-V, 0.85 (25%) in ωB97M(2) and 0.32 (9.4%) in CCSD(T). On the 3 that burn ligands, the mean absolute error was 1.68 eV (2.7% of the mean size) in ωB97M-V, 1.68 (2.7%) in ωB97M(2) and 0.32 (2.1%) in CCSD(T) (on the 1 that gave a value). No scored case had Rh or Ir.", "enthalpy_at_25_°C_eV": {"CCSD(T)": -12.31, "ωB97M-V": -13.26, "ωB97M(2)": -12.5}}}, "doses": [{"dose": "Rh(cod)Cp", "sum": "Rh(cod)Cp(g) → Rh(s) + CCHCHCHC* + 2 CCHCHC* + 5 H2(g)", "steps": [{"step": "Rh(cod)Cp(g) → Rh(cod)(Cp)*", "rev-vdW-DF2": [-1.54, 0.0, 3.7, 3.6, 3.6], "r²SCAN+rVV10": [-1.93, 0.0, 3.7, 3.6, 3.6], "optB88-vdW": [-1.51, 0.0, 3.7, 3.6, 3.6], "RPBE": [0.18, 0.18, -3.3, -2.9, -2.5]}, {"step": "Rh(cod)(Cp)* → Rh(cyclo[CCHCHCHCH])(cod)* + H*", "rev-vdW-DF2": [-1.94, 0.51, 8.7, 9.4, 10.0], "r²SCAN+rVV10": [-2.09, 0.53, 8.5, 9.3, 9.8], "optB88-vdW": [-1.91, 0.46, 9.2, 9.8, 10.3], "RPBE": [-1.05, 0.65, 7.2, 8.2, 8.9], "bonds_at_the_saddle": "C–H 1.43 Å", "log10_prefactor": 13.9}, {"step": "Rh(cyclo[CCHCHCHCH])(cod)* → Rh(cod)* + cyclo[CCHCHCHCH]*", "rev-vdW-DF2": [0.57, 0.72, 5.7, 7.0, 7.9], "r²SCAN+rVV10": [0.56, 0.74, 5.5, 6.8, 7.8], "optB88-vdW": [0.55, 0.67, 6.2, 7.4, 8.3], "RPBE": [0.36, 0.54, 7.6, 8.6, 9.2], "bonds_at_the_saddle": "Rh–C 3.29 Å", "log10_prefactor": 13.3}, {"step": "Rh(cod)* → Rh(cyclo[CH2CH2CHCHCH2CHCHCH])* + H*", "rev-vdW-DF2": [0.12, 0.98, 3.3, 4.9, 6.0], "r²SCAN+rVV10": [0.09, 0.9, 4.1, 5.5, 6.6], "optB88-vdW": [0.18, 1.06, 2.4, 4.2, 5.4], "RPBE": [0.2, 1.36, -0.8, 1.5, 3.2], "bonds_at_the_saddle": "C–H 1.18 Å", "log10_prefactor": 13.5}, {"step": "Rh(cyclo[CH2CH2CHCHCH2CHCHCH])* → Rh* + cyclo[CH2CH2CHCHCH2CHCHCH]*", "note": "Its top is the highest of several saddles.", "rev-vdW-DF2": [0.19, 1.14, 1.4, 3.3, 4.5], "r²SCAN+rVV10": [-0.02, 1.01, 2.8, 4.4, 5.5], "optB88-vdW": [0.3, 1.21, 0.6, 2.6, 4.0], "RPBE": [1.02, 1.96, -7.3, -4.0, -1.6], "bonds_at_the_saddle": "Rh–C 2.02 Å", "log10_prefactor": 13.3}, {"step": "cyclo[CH2CH2CHCHCH2CHCHCH]* → cyclo[CH2CHCHCHCH2CHCHCH]* + H*", "rev-vdW-DF2": [-0.43, 0.4, 9.9, 10.5, 10.9], "r²SCAN+rVV10": [-0.5, 0.38, 10.1, 10.6, 11.0], "optB88-vdW": [-0.34, 0.5, 8.9, 9.6, 10.2], "RPBE": [-0.25, 0.55, 8.4, 9.2, 9.8], "bonds_at_the_saddle": "C–H 1.48 Å", "log10_prefactor": 14.0}, {"step": "cyclo[CH2CHCHCHCH2CHCHCH]* → cyclo[CCHCH2CHCHCHCH2CH]* + H*", "rev-vdW-DF2": [0.06, 0.55, 8.6, 9.4, 10.0], "r²SCAN+rVV10": [0.03, 0.55, 8.5, 9.3, 9.9], "optB88-vdW": [0.13, 0.62, 7.8, 8.7, 9.4], "RPBE": [0.11, 0.61, 7.9, 8.8, 9.5], "bonds_at_the_saddle": "C–H 1.62 Å", "log10_prefactor": 14.2}, {"step": "cyclo[CCHCH2CHCHCHCH2CH]* → cyclo[CCCH2CHCHCHCH2CH]* + H*", "rev-vdW-DF2": [-0.12, 0.45, 9.4, 10.1, 10.5], "r²SCAN+rVV10": [-0.14, 0.46, 9.3, 10.0, 10.4], "optB88-vdW": [-0.06, 0.51, 8.8, 9.5, 10.1], "RPBE": [-0.08, 0.5, 8.9, 9.6, 10.1], "bonds_at_the_saddle": "C–H 1.57 Å", "log10_prefactor": 14.0}, {"step": "cyclo[CCCH2CHCHCHCH2CH]* → cyclo[CCCH2CHCHCCH2CH]* + H*", "rev-vdW-DF2": [-0.08, 0.58, 8.2, 9.0, 9.6], "r²SCAN+rVV10": [-0.11, 0.59, 8.0, 8.9, 9.5], "optB88-vdW": [0.08, 0.73, 6.6, 7.7, 8.5], "RPBE": [0.13, 0.79, 6.0, 7.2, 8.1], "bonds_at_the_saddle": "C–H 1.52 Å", "log10_prefactor": 14.1}, {"step": "cyclo[CCCH2CHCHCCH2CH]* → cyclo[CCCH2CHCHCCHCH]* + H*", "rev-vdW-DF2": [-0.29, 0.53, 9.0, 9.7, 10.3], "r²SCAN+rVV10": [-0.36, 0.49, 9.4, 10.1, 10.6], "optB88-vdW": [-0.18, 0.66, 7.6, 8.6, 9.3], "RPBE": [-0.19, 0.64, 7.9, 8.8, 9.5], "bonds_at_the_saddle": "C–H 1.49 Å", "log10_prefactor": 14.4}, {"step": "cyclo[CCCH2CHCHCCHCH]* → cyclo[CCCHCHCCHCHCH]* + H*", "rev-vdW-DF2": [-0.32, 0.69, 7.0, 8.1, 8.8], "r²SCAN+rVV10": [-0.42, 0.64, 7.4, 8.4, 9.2], "optB88-vdW": [-0.28, 0.76, 6.1, 7.4, 8.3], "RPBE": [-0.28, 0.75, 6.2, 7.5, 8.3], "bonds_at_the_saddle": "C–H 1.48 Å", "log10_prefactor": 14.1}, {"step": "cyclo[CCCHCHCCHCHCH]* → CCHCHCHCCHCHC*", "rev-vdW-DF2": [-0.56, 0.98, 3.1, 4.8, 6.1], "r²SCAN+rVV10": [-0.74, 0.96, 3.2, 4.9, 6.2], "optB88-vdW": [-0.52, 1.02, 2.5, 4.4, 5.7], "RPBE": [-0.53, 1.0, 2.8, 4.6, 5.9], "bonds_at_the_saddle": "C–C 1.95 Å", "log10_prefactor": 13.4}, {"step": "CCHCHCHCCHCHC* → CHCHCHC* + CCHCHC*", "rev-vdW-DF2": [0.26, 1.37, -0.4, 2.1, 3.9], "r²SCAN+rVV10": [0.2, 1.45, -1.3, 1.3, 3.2], "optB88-vdW": [0.35, 1.34, -0.1, 2.3, 4.1], "RPBE": [0.24, 1.23, 1.1, 3.3, 4.9], "bonds_at_the_saddle": "C–C 1.98 Å", "log10_prefactor": 14.1}, {"step": "cyclo[CCHCHCHCH]* → CHCHCHCHC*", "rev-vdW-DF2": [-0.57, 0.85, 4.3, 5.8, 6.9], "r²SCAN+rVV10": [-0.67, 0.87, 4.1, 5.6, 6.7], "optB88-vdW": [-0.51, 0.9, 3.8, 5.4, 6.5], "RPBE": [-0.5, 0.89, 3.9, 5.4, 6.6], "bonds_at_the_saddle": "C–C 1.98 Å", "log10_prefactor": 13.3}, {"step": "CHCHCHCHC* → CCHCHCHC* + H*", "rev-vdW-DF2": [-0.23, 0.39, 10.6, 11.1, 11.6], "r²SCAN+rVV10": [-0.3, 0.35, 11.0, 11.5, 11.9], "optB88-vdW": [-0.21, 0.42, 10.2, 10.8, 11.3], "RPBE": [-0.27, 0.37, 10.8, 11.3, 11.7], "bonds_at_the_saddle": "C–H 1.50 Å", "log10_prefactor": 14.5}, {"step": "CHCHCHC* → CCHCHC* + H*", "rev-vdW-DF2": [-0.25, 0.33, 10.8, 11.2, 11.5], "r²SCAN+rVV10": [-0.31, 0.3, 11.0, 11.4, 11.7], "optB88-vdW": [-0.21, 0.38, 10.2, 10.7, 11.1], "RPBE": [-0.23, 0.36, 10.4, 10.9, 11.3], "bonds_at_the_saddle": "C–H 1.57 Å", "log10_prefactor": 14.1}, {"step": "2 H* → H2*, with no saddle by assumption", "times": "5", "note": "Many starts of H2* fell apart as they relaxed on the learned potential PET-MAD, so the simulation lets it split and rejoin with no saddle, beside any path that has one. DFT didn't test that.", "reaction_energy_eV": {"rev-vdW-DF2": 0.57, "r²SCAN+rVV10": 0.62, "optB88-vdW": 0.53, "RPBE": 0.53}}, {"step": "H2* → H2(g)", "times": "5", "rev-vdW-DF2": [9.4, 10.2, 10.7], "r²SCAN+rVV10": [0.65, 0.65, 7.4, 8.6, 9.3], "optB88-vdW": [0.39, 0.39, 10.3, 10.9, 11.3], "RPBE": [0.22, 0.22, 12.0, 12.3, 12.6], "log10_prefactor": 14.3}, {"step": "Rh* → Rh(s)", "reaction_energy_eV": {"rev-vdW-DF2": -1.55, "r²SCAN+rVV10": -1.62, "optB88-vdW": -1.47, "RPBE": -1.36}}]}, {"dose": "H2", "sum": "CCHCHCHC* + 2 CCHCHC* + 45/2 H2(g) → 13 CH4(g)", "steps": [{"step": "H2(g) → H2*", "times": "45/2", "rev-vdW-DF2": [0.0, 5.8, 5.7, 5.7], "r²SCAN+rVV10": [-0.65, 0.0, 5.8, 5.7, 5.7], "optB88-vdW": [-0.39, 0.0, 5.8, 5.7, 5.7], "RPBE": [-0.22, 0.0, 5.8, 5.7, 5.7]}, {"step": "H2* → 2 H*", "times": "45/2", "rev-vdW-DF2": [-0.57, 0.02, 13.0, 13.1, 13.1], "r²SCAN+rVV10": [-0.62, 0.01, 13.0, 13.1, 13.1], "optB88-vdW": [-0.53, 0.04, 13.0, 13.1, 13.1], "RPBE": [-0.53, 0.03, 13.0, 13.1, 13.1], "bonds_at_the_saddle": "H–H 1.17 Å", "log10_prefactor": 13.3}, {"step": "CCHCHCHC* + H* → CHCHCHCHC*", "rev-vdW-DF2": [0.23, 0.62, 6.4, 7.6, 8.4], "r²SCAN+rVV10": [0.3, 0.65, 6.1, 7.3, 8.2], "optB88-vdW": [0.21, 0.63, 6.3, 7.5, 8.3], "RPBE": [0.27, 0.64, 6.2, 7.4, 8.3], "bonds_at_the_saddle": "C–H 1.50 Å", "log10_prefactor": 13.0}, {"step": "CHCHCHCHC* → CHCHCHC* + CH*", "rev-vdW-DF2": [0.06, 1.15, 1.6, 3.7, 5.1], "r²SCAN+rVV10": [-0.03, 1.19, 1.2, 3.3, 4.8], "optB88-vdW": [0.15, 1.14, 1.7, 3.7, 5.2], "RPBE": [0.12, 1.09, 2.3, 4.2, 5.6], "bonds_at_the_saddle": "C–C 1.96 Å", "log10_prefactor": 13.8}, {"step": "CCHCHC* + H* → CHCHCHC*", "times": "2", "rev-vdW-DF2": [0.25, 0.58, 7.1, 8.2, 9.0], "r²SCAN+rVV10": [0.31, 0.62, 6.7, 7.8, 8.7], "optB88-vdW": [0.21, 0.58, 7.0, 8.1, 8.9], "RPBE": [0.23, 0.59, 7.0, 8.1, 8.9], "bonds_at_the_saddle": "C–H 1.57 Å", "log10_prefactor": 13.3}, {"step": "CHCHCHC* → CHCHC* + CH*", "times": "3", "rev-vdW-DF2": [0.0, 0.92, 3.6, 5.3, 6.4], "r²SCAN+rVV10": [-0.09, 0.96, 3.2, 4.9, 6.1], "optB88-vdW": [0.0, 0.94, 3.4, 5.1, 6.3], "RPBE": [-0.01, 0.94, 3.5, 5.1, 6.3], "bonds_at_the_saddle": "C–C 1.94 Å", "log10_prefactor": 13.4}, {"step": "CHCHC* → CHC* + CH*", "times": "3", "rev-vdW-DF2": [-0.07, 1.14, 2.0, 4.1, 5.5], "r²SCAN+rVV10": [-0.16, 1.19, 1.5, 3.6, 5.1], "optB88-vdW": [0.0, 1.17, 1.7, 3.8, 5.2], "RPBE": [-0.01, 1.18, 1.6, 3.7, 5.2], "bonds_at_the_saddle": "C–C 2.00 Å", "log10_prefactor": 14.1}, {"step": "CHC* + H* → C2H2*", "times": "3", "rev-vdW-DF2": [-0.27, 0.7, 6.0, 7.3, 8.3], "r²SCAN+rVV10": [-0.17, 0.75, 5.4, 6.8, 7.8], "optB88-vdW": [-0.4, 0.7, 6.0, 7.3, 8.3], "RPBE": [-0.39, 0.7, 6.0, 7.3, 8.2], "bonds_at_the_saddle": "C–H 1.61 Å", "log10_prefactor": 13.5}, {"step": "C2H2* → 2 CH*", "times": "3", "rev-vdW-DF2": [-0.46, 0.68, 6.0, 7.1, 8.0], "r²SCAN+rVV10": [-0.57, 0.65, 6.3, 7.4, 8.2], "optB88-vdW": [-0.4, 0.73, 5.4, 6.7, 7.6], "RPBE": [-0.4, 0.72, 5.5, 6.8, 7.7], "bonds_at_the_saddle": "C–C 2.31 Å", "log10_prefactor": 13.1}, {"step": "CH* + H* → CH2*", "times": "13", "rev-vdW-DF2": [0.59, 0.64, 6.3, 7.5, 8.4], "r²SCAN+rVV10": [0.65, 0.69, 5.7, 7.1, 8.0], "optB88-vdW": [0.56, 0.64, 6.3, 7.6, 8.4], "RPBE": [0.55, 0.62, 6.6, 7.8, 8.6], "bonds_at_the_saddle": "C–H 1.44 Å", "log10_prefactor": 13.2}, {"step": "CH2* + H* → CH3*", "times": "13", "rev-vdW-DF2": [0.18, 0.59, 6.7, 7.9, 8.7], "r²SCAN+rVV10": [0.23, 0.64, 6.1, 7.4, 8.3], "optB88-vdW": [0.12, 0.58, 6.8, 7.9, 8.8], "RPBE": [0.14, 0.58, 6.8, 7.9, 8.8], "bonds_at_the_saddle": "C–H 1.58 Å", "log10_prefactor": 13.1}, {"step": "CH3* + H* → CH4*", "times": "13", "rev-vdW-DF2": [0.05, 0.67, 6.7, 8.0, 9.0], "r²SCAN+rVV10": [0.22, 0.79, 5.3, 6.9, 8.1], "optB88-vdW": [-0.15, 0.57, 7.7, 8.9, 9.8], "RPBE": [0.44, 9.0, 10.0, 10.7], "bonds_at_the_saddle": "C–H 1.55 Å", "log10_prefactor": 13.9}, {"step": "CH4* → CH4(g)", "times": "13", "rev-vdW-DF2": [0.14, 0.14, 11.2, 11.3, 11.3], "r²SCAN+rVV10": [0.21, 0.21, 10.6, 10.8, 10.9], "optB88-vdW": [0.19, 0.19, 10.8, 10.9, 11.0], "RPBE": [-0.11, 0.0, 13.0, 13.1, 13.1], "log10_prefactor": 12.6}]}]}, "competing_reactions": {"fastest_steps_of_each_reactant_and_ligand": {"Rh(cod)(Cp)*": [{"step": "Rh(cod)(Cp)* → Rh(cyclo[CCHCHCHCH])(cod)* + H*", "values": "as above"}, {"step": "Rh(cod)(Cp)* → Rh(cod)* + (Cp)*", "note": "Its top isn't a converged saddle, but is held where a learned potential's was.", "rev-vdW-DF2": [-2.05, 7.8, 8.6, 9.2], "r²SCAN+rVV10": [-2.19, 0.5, 7.6, 8.4, 9.0], "optB88-vdW": [-2.1, 0.4, 8.7, 9.3, 9.8], "RPBE": [-1.43, 0.6, 6.5, 7.5, 8.2], "log10_prefactor": 12.8}, {"step": "Rh(cod)(Cp)* → Rh(cyclo[CH2CH2CHCHCH2CHCHCH])(Cp)* + H*", "rev-vdW-DF2": [-1.56, 0.83, 5.7, 7.0, 8.0], "r²SCAN+rVV10": [-1.82, 0.88, 5.2, 6.6, 7.6], "optB88-vdW": [-1.47, 0.77, 6.3, 7.5, 8.4], "RPBE": [-0.27, 0.9, 5.0, 6.4, 7.5], "bonds_at_the_saddle": "C–H 1.56 Å", "log10_prefactor": 14.3}, {"step": "Rh(cod)(Cp)* → Rh(cod)Cp(g)", "rev-vdW-DF2": [1.54, 1.54, 1.6, 4.4, 6.3], "r²SCAN+rVV10": [1.93, 1.93, -2.5, 1.0, 3.5], "optB88-vdW": [1.51, 1.51, 2.0, 4.8, 6.6], "RPBE": [-0.18, 0.0, 13.0, 13.1, 13.1], "log10_prefactor": 18.0}], "HI*": [{"step": "HI* → H* + I*", "note": "Its lowest proposed path had no saddle. Any further barrier is the height of a pose on that path over the lowest one.", "rev-vdW-DF2": [-2.03, 0.0, 13.0, 13.1, 13.1], "r²SCAN+rVV10": [-2.27, 0.0, 13.0, 13.1, 13.1], "optB88-vdW": [-1.93, 0.0, 13.0, 13.1, 13.1], "RPBE": [-1.83, 0.0, 13.0, 13.1, 13.1], "log10_prefactor": 13.1}, {"step": "HI* → HI(g)", "rev-vdW-DF2": [0.76, 0.76, 6.8, 8.0, 8.9], "r²SCAN+rVV10": [0.9, 0.9, 5.3, 6.9, 7.9], "optB88-vdW": [0.77, 0.77, 6.7, 8.0, 8.9], "RPBE": [0.15, 0.15, 13.0, 13.1, 13.1], "log10_prefactor": 14.7}], "H2*": [{"step": "H2* → 2 H*", "values": "as above"}, {"step": "H2* → H2(g)", "values": "as above"}], "cod*": [{"step": "cod* → cyclo[CH2CH2CHCHCH2CHCHCH]* + H*", "rev-vdW-DF2": [-0.63, 0.23, 11.5, 11.7, 11.9], "r²SCAN+rVV10": [-0.7, 0.22, 11.5, 11.7, 11.9], "optB88-vdW": [-0.54, 0.31, 10.6, 11.0, 11.3], "RPBE": [-0.46, 0.35, 10.1, 10.6, 11.0], "bonds_at_the_saddle": "C–H 1.33 Å", "log10_prefactor": 13.7}, {"step": "cod* → cod(g)", "rev-vdW-DF2": [2.06, 2.06, -3.5, 0.4, 3.1], "r²SCAN+rVV10": [2.57, 2.57, -9.0, -4.1, -0.8], "optB88-vdW": [1.95, 1.95, -2.3, 1.3, 3.9], "RPBE": [-0.06, 0.0, 13.0, 13.1, 13.1], "log10_prefactor": 18.5}], "(Cp)*": [{"step": "(Cp)* → cyclo[CCHCHCHCH]* + H*", "rev-vdW-DF2": [0.69, 1.13, 2.8, 4.7, 6.0], "r²SCAN+rVV10": [0.66, 1.16, 2.6, 4.5, 5.9], "optB88-vdW": [0.74, 1.19, 2.3, 4.2, 5.6], "RPBE": [0.74, 1.19, 2.3, 4.2, 5.6], "bonds_at_the_saddle": "C–H 1.71 Å", "log10_prefactor": 14.7}, {"step": "(Cp)* → CHCHCHCHCH*", "rev-vdW-DF2": [0.36, 1.14, 1.6, 3.6, 5.0], "r²SCAN+rVV10": [0.31, 1.17, 1.3, 3.3, 4.8], "optB88-vdW": [0.44, 1.2, 0.9, 3.0, 4.5], "RPBE": [1.23, 0.6, 2.8, 4.3], "bonds_at_the_saddle": "C–C 1.99 Å", "log10_prefactor": 13.6}]}, "the_precursor_alone": {"about": "One dose and purge of the precursor on the clean face at 400 °C, in rev-vdW-DF2's simulation.", "gases_given_off_less_taken_up_per_nm2": {"H2(g)": 7.0, "Rh(cod)Cp(g)": -1.3}, "left_on_each_nm2": {"CCHCHC*": 4.2, "C*": 0.19}, "one_of_its_routes": "Rh(cod)Cp(g) → Rh(s) + 13/4 CCHCHC* + 21/4 H2(g)", "steps": [{"step": "Rh(cod)Cp(g) → Rh(cod)(Cp)*", "values": "as above"}, {"step": "Rh(cod)(Cp)* → Rh(cyclo[CCHCHCHCH])(cod)* + H*", "values": "as above"}, {"step": "Rh(cyclo[CCHCHCHCH])(cod)* → Rh(cod)* + cyclo[CCHCHCHCH]*", "values": "as above"}, {"step": "Rh(cod)* → Rh(cyclo[CH2CH2CHCHCH2CHCHCH])* + H*", "values": "as above"}, {"step": "Rh(cyclo[CH2CH2CHCHCH2CHCHCH])* → Rh* + cyclo[CH2CH2CHCHCH2CHCHCH]*", "values": "as above"}, {"step": "cyclo[CH2CH2CHCHCH2CHCHCH]* → cyclo[CH2CHCHCHCH2CHCHCH]* + H*", "values": "as above"}, {"step": "cyclo[CH2CHCHCHCH2CHCHCH]* → cyclo[CCHCH2CHCHCHCH2CH]* + H*", "values": "as above"}, {"step": "cyclo[CCHCH2CHCHCHCH2CH]* → cyclo[CCCH2CHCHCHCH2CH]* + H*", "values": "as above"}, {"step": "cyclo[CCCH2CHCHCHCH2CH]* → cyclo[CCCH2CHCHCCH2CH]* + H*", "values": "as above"}, {"step": "cyclo[CCCH2CHCHCCH2CH]* → cyclo[CCCH2CHCHCCHCH]* + H*", "values": "as above"}, {"step": "cyclo[CCCH2CHCHCCHCH]* → cyclo[CCCHCHCCHCHCH]* + H*", "values": "as above"}, {"step": "cyclo[CCCHCHCCHCHCH]* → CCHCHCHCCHCHC*", "values": "as above"}, {"step": "cyclo[CCHCHCHCH]* → CHCHCHCHC*", "values": "as above"}, {"step": "CHCHCHCHC* → CCHCHCHC* + H*", "values": "as above"}, {"step": "CCHCHCHC* → CHCHCHC* + C*", "times": "3/4", "rev-vdW-DF2": [0.58, 1.68, -4.7, -1.6, 0.5], "r²SCAN+rVV10": [0.44, 1.68, -4.7, -1.7, 0.5], "optB88-vdW": [0.71, 1.69, -4.8, -1.8, 0.4], "RPBE": [0.76, 1.72, -5.2, -2.0, 0.2], "bonds_at_the_saddle": "C–C 2.31 Å", "log10_prefactor": 13.1}, {"step": "Rh* → Rh(s)", "values": "as above"}, {"step": "CCHCHCHCCHCHC* → CHCHCHC* + CCHCHC*", "times": "5/4", "values": "as above"}, {"step": "CHCHCHC* → CCHCHC* + H*", "times": "2", "values": "as above"}, {"step": "C* + H* → CH*", "times": "1/2", "rev-vdW-DF2": [-0.28, 0.74, 5.5, 6.9, 7.8], "r²SCAN+rVV10": [-0.17, 0.82, 4.7, 6.2, 7.3], "optB88-vdW": [-0.35, 0.74, 5.5, 6.9, 7.9], "RPBE": [-0.37, 0.73, 5.6, 7.0, 8.0], "bonds_at_the_saddle": "C–H 1.61 Å", "log10_prefactor": 13.4}, {"step": "CH* + C* → CHC*", "times": "1/4", "rev-vdW-DF2": [0.45, 1.33, -1.1, 1.3, 3.1], "r²SCAN+rVV10": [0.57, 1.42, -2.1, 0.5, 2.4], "optB88-vdW": [0.45, 1.31, -1.0, 1.5, 3.2], "RPBE": [0.42, 1.3, -0.8, 1.6, 3.3], "bonds_at_the_saddle": "C–C 2.29 Å", "log10_prefactor": 13.0}, {"step": "CHC* + CH* → CHCHC*", "times": "1/4", "rev-vdW-DF2": [0.07, 1.21, 0.1, 2.3, 3.9], "r²SCAN+rVV10": [0.16, 1.35, -1.4, 1.2, 2.9], "optB88-vdW": [0.0, 1.17, 0.5, 2.7, 4.2], "RPBE": [0.01, 1.19, 0.3, 2.5, 4.1], "bonds_at_the_saddle": "C–C 2.00 Å", "log10_prefactor": 13.0}, {"step": "CCHCHCHC* + CHCHC* → CCHCHCHCCHCHC*", "times": "1/4", "rev-vdW-DF2": [-0.22, 1.1, 1.2, 3.2, 4.7], "r²SCAN+rVV10": [-0.16, 1.21, -0.1, 2.2, 3.8], "optB88-vdW": [-0.2, 1.08, 1.4, 3.4, 4.8], "RPBE": [-0.06, 1.16, 0.5, 2.7, 4.2], "bonds_at_the_saddle": "C–C 2.01 Å", "log10_prefactor": 12.9}, {"step": "2 H* → H2*, with no saddle by assumption", "times": "21/4", "values": "as above"}, {"step": "H2* → H2(g)", "times": "21/4", "values": "as above"}]}, "by_thermodynamics": {"about": "Each reactant's most favourable overall reaction by itself or with the film, whatever its rate, among the calculated solids and this network's gases, by rev-vdW-DF2's free energy at 300 °C.", "Rh(cod)Cp": {"reaction": "Rh(cod)Cp(g) → Rh(s) + 35/4 C(s) + 17/4 CH4(g)", "electronic energy, and free energy at 200, 300 and 400 °C with each gas at 1 bar, in eV": {"rev-vdW-DF2": [-5.31, -7.59, -8.02, -8.43], "r²SCAN+rVV10": [-5.47, -7.75, -8.17, -8.58], "optB88-vdW": [-5.5, -7.78, -8.2, -8.61], "RPBE": [-4.63, -6.91, -7.34, -7.74]}, "agreement": "The functionals agree on the sign at 300 °C, where they differ by up to 0.86 eV, or 11% of its mean size."}, "HI": {"reaction": "1/3 Rh(s) + HI(g) → 1/3 RhI3(s) + 1/2 H2(g)", "electronic energy, and free energy at 200, 300 and 400 °C with each gas at 1 bar, in eV": {"rev-vdW-DF2": [-0.74, -0.26, -0.17, -0.08], "r²SCAN+rVV10": [-0.83, -0.35, -0.25, -0.16], "optB88-vdW": [-0.85, -0.37, -0.28, -0.19], "RPBE": [-0.3, 0.19, 0.28, 0.37]}, "agreement": "The functionals disagree on the sign at 300 °C, where they differ by up to 0.56 eV, or 229% of its mean size."}, "H2": "none"}, "decomposition_in_the_gas": {"method": "Single points in Gaussian bases in our DFT code, on PBE0-D3(BJ) structures, for the single steps that a search with the learned potential OrbMol-v2 found likeliest. Saddles have transition-state theory's rates, and bonds that break without one a ceiling, from rejoining at every collision. The rates are for 10 Pa of the vapour in 100 Pa of N2, and are forward ones alone, so less is lost where the products rejoin. Surfaces, chains and routes of several steps aren't counted, and can be far faster. Against 5 measured rates of silanes' and aluminium alkyls' eliminations at high pressure, the rates were off by a mean factor of 18.1 in ωB97M-V, 19.8 in PBE0-D3(BJ) and 86.0 in r²SCAN-D4. As free-energy barriers, in ωB97M-V, 8 differences between them of over 0.2 eV (0.68 on average) were 29% off, and 100% had the right sign. So ωB97M-V missed our pass mark (tenfold, with differences under 50% off and 85% right in sign). No transition metal's rate was checked, nor the slowing at low pressure. These rates aren't in the simulation.", "Rh(cod)Cp": {"fastest_at_400_°C": "Rh(cod)Cp → RhCp + cod", "doubts": ["A cyclic diene can pass its hydrogens to the metal and on to another ligand, or lose them as H2, in several steps, which the total lacks.", "Some of these results are doubtful; see the notes after them."], "log10 of a ceiling on the calculated channels' forward rate per second at 200, 300 and 400 °C": {"ωB97M-V": [-16.3, -9.9, -5.5], "PBE0-D3(BJ)": [-18.6, -11.9, -7.1], "r²SCAN-D4": [-21.1, -14.0, -8.9], "ωB97M(2)": [-23.5, -15.9, -10.6], "CCSD(T)": [-22.4, -15.0, -9.7]}, "notes_on_the_results": {"doubts": ["The fastest channel, Rh(cod)Cp → RhCp + cod, needs a change of spin, so its real rate may be lower by many powers of ten.", "ωB97M-V's energy of Rh(cod)Cp → RhCp + cod is 55 kJ/mol below CCSD(T)'s 396 (both electronic), so the main value is unsure."]}}, "HI": {"fastest_at_400_°C": "HI → H + I", "log10 of a ceiling on the calculated channels' forward rate per second at 200, 300 and 400 °C": {"ωB97M-V": [-24.1, -18.8, -15.0], "PBE0-D3(BJ)": [-24.3, -18.9, -15.1], "r²SCAN-D4": [-24.6, -19.2, -15.3], "ωB97M(2)": [-24.9, -19.4, -15.6], "CCSD(T)": [-25.1, -19.6, -15.7]}}, "H2": {"fastest_at_400_°C": "H2 → 2 H", "log10 of a ceiling on the calculated channels' forward rate per second at 200, 300 and 400 °C": {"ωB97M-V": [-39.8, -31.6, -25.8], "PBE0-D3(BJ)": [-38.0, -30.1, -24.5], "r²SCAN-D4": [-39.4, -31.3, -25.6], "ωB97M(2)": [-39.8, -31.6, -25.8], "CCSD(T)": [-40.2, -31.9, -26.1]}}}}, "simulated_growth": {"about": "Simulated every 25 °C. Growth is the metal's atoms a nm² in the last cycle, and counts from 0.15. It's unlimited, as in chemical vapour deposition, if it's over 30 or if a dose of the precursor by itself still deposits over a quarter as much after 200 to 1,900 s of it, on the shared steps, which lack any traps or routes that this cycle's add. That deposit may then still be changing, by tenfold or more. What one reactant deposits otherwise is named at about that share, and etching is a net loss of the metal. Such rates assume an endless supply of gas. Self-limited growth needn't be saturated, since the cycle may clear the residues that stop a reactant by itself. A window is where growth is self-limited, the metal's share of the deposit is within 9 at.% of the film's, the precursor doesn't go on depositing with its residues, and no foreign solid is named. One is named only if it's favoured at the end of every dose (in unlimited growth, of the precursor's), among the elements and the incomplete set of compounds, nearly all binary, that were calculated. The face also has to hold over one atom a nm² of each of its foreign elements, even if only in whole ligands, so a solid may be favoured within a window too. Of several, the one that gains most for each of its atoms is named, though another may be more stable. Where the cycles swing, and no solid passes that test in all of them, one that passes it in over half of them is named. Wherever growth passed those tests as self-limited, up to five cycles were also run with the precursor's dose 100 times as long, and likewise with that of any co-reactant with Al or Zn. The precursor's part of a deposit is its metal, and that co-reactant's is all the rest. Unless that part was then under 4.5 atoms a nm², or under 7.5 times the usual growth, whole runs followed with the dose 10 and 100 times as long, and one that swings gives its mean. A rise from one length to the next is steep if each usual dose's length adds over 0.15 atoms a nm², and over a quarter of the usual growth. Growth doesn't count as self-limited where that part passes 45 atoms a nm² (80 for the precursor on a metal, with a co-reactant of Si or B, or with one of Al or Zn where the precursor alone deposits under 0.15) with or after a steep rise, even if it then levels off. Where the hundredfold dose gave under 45, but over 13.5 and over 22.5 times the usual growth, a dose 1,000 times as long was run too, which counts only if its own rise is steep. All those runs start from the clean face, which a longer dose can poison sooner, so a rise can be missed. The amounts are given up to 400 °C, and not for the further runs. All four functionals put every checked deposition from a halide, a carbonyl or RuO4 too far uphill, by about half of its enthalpy's mean size, so a lack of growth, or etching, may be false even where they agree.", "doubt": "The precursor's carbon has no sink in the model's main runs, so any that stays shuts the face, and limits the growth by assumption. A lack of deposition by the precursor alone, or a window's upper end, is therefore no sign that it's stable. In the other limit, if its carbon can also become graphite with no barrier, which may be too easy, the precursor alone first goes on depositing at 375 °C in rev-vdW-DF2. Only bare C atoms and chains become graphite, so any other fragments can jam the face, and delay that by over 100 K. At 150 °C in rev-vdW-DF2; 175 °C in r²SCAN+rVV10 the cycles don't settle, but swing, and their mean is given. Such swings need the model's uniform layer, and may not be real.", "rev-vdW-DF2": {"outcomes": {"50 to 100 °C": "no growth of Rh", "125 to 200 °C": "no growth of Rh, with solid C favoured", "225 to 275 °C": "self-limited growth, with solid C favoured", "300 to 650 °C": "self-limited growth"}, "°C": [100, 150, 200, 250, 300, 350, 400], "Rh in a cycle": [0, 0.0081, 0.093, 0.61, 1.3, 1.4, 1.3], "Rh from the precursor alone, with no sink for its carbon": [0, 0, 0, 0, 0, 0, 0], "Rh from the precursor alone, if its residues can form solids, and its carbon graphite, with no barrier": [0, 0, 0, 0, 0, 0, 1.6], "where_the_layer_swings_from_cycle_to_cycle_so_that_the_last_ones'_mean_is_given": "150 to 175 °C", "C left in broken ligands by its first dose": [8.2, 8.2, 9.7, 18, 18, 18, 17], "at_200_°C_where_the_cycles_give_no_growth": {"left_on_each_nm2": {"I*": 5.6, "CCHCHC*": 4.0, "C*": 0.15, "CCHCHCHC*": 0.11}, "most_limiting_step": "CHCHC* → CHC* + CH*, in the dose and purge of H2. Its barrier on the bare face is 1.14 eV. Made ten times faster both ways, it raises the growth a few cycles later from 0.093 to 0.15, the most of 31 tried that pile up no residue. Over the last 20 of 200 more cycles the mean growth is 0.15 with that haste, and 0.093 without."}}, "r²SCAN+rVV10": {"outcomes": {"50 °C": "no growth of Rh, with solid RhI3 favoured", "75 to 200 °C": "no growth of Rh", "225 to 650 °C": "self-limited growth"}, "°C": [100, 150, 200, 250, 300, 350, 400], "Rh in a cycle": [0, 0.0069, 0.14, 1.2, 1.4, 1.4, 1.4], "Rh from the precursor alone, with no sink for its carbon": [0, 0, 0, 0, 0, 0, 0], "Rh from the precursor alone, if its residues can form solids, and its carbon graphite, with no barrier": [0, 0, 0, 0, 0, 0, 0.73], "earlier_cycles_that_did_grow_where_the_last_doesn't,_if_ten_or_more": {"200 °C": 11}, "where_the_layer_swings_from_cycle_to_cycle_so_that_the_last_ones'_mean_is_given": "175 °C", "C left in broken ligands by its first dose": [8.3, 8.7, 10, 18, 18, 18, 18], "at_200_°C_where_the_cycles_give_no_growth": {"left_on_each_nm2": {"I*": 6.7, "CCHCHC*": 2.9, "CCHCHCHC*": 0.74, "C*": 0.19}, "most_limiting_step": "CHCHCHCHC* → CHCHCHC* + CH*, in the dose and purge of H2. Its barrier on the bare face is 1.19 eV. Made ten times faster both ways, it raises the growth a few cycles later from 0.14 to 0.36, the most of 31 tried that pile up no residue. Over the last 20 of 200 more cycles the mean growth is 0.36 with that haste, and 0.14 without."}}, "optB88-vdW": {"outcomes": {"50 °C": "no growth of Rh, with solid RhI3 favoured", "75 to 100 °C": "no growth of Rh", "125 to 200 °C": "no growth of Rh, with solid C favoured", "225 to 300 °C": "self-limited growth, with solid C favoured", "325 to 650 °C": "self-limited growth"}, "°C": [100, 150, 200, 250, 300, 350, 400], "Rh in a cycle": [0, 0, 0.13, 0.65, 1.2, 1.4, 1.4], "Rh from the precursor alone, with no sink for its carbon": [0, 0, 0.023, 0, 0, 0, 0], "Rh from the precursor alone, if its residues can form solids, and its carbon graphite, with no barrier": [0, 0, 0.023, 0, 0, 0.0087, 0.7], "C left in broken ligands by its first dose": [8.4, 8.6, 9.2, 18, 18, 18, 18], "at_200_°C_where_the_cycles_give_no_growth": {"left_on_each_nm2": {"I*": 6.3, "CCHCHC*": 3.2, "CCHCHCHC*": 0.57, "C*": 0.074}, "most_limiting_step": "CHCHCHC* → CHCHC* + CH*, in the dose and purge of H2. Its barrier on the bare face is 0.94 eV. Made ten times faster both ways, it raises the growth a few cycles later from 0.13 to 0.23, the most of 30 tried that pile up no residue. Over the last 20 of 200 more cycles the mean growth is 0.23 with that haste, and 0.13 without."}}, "RPBE": {"outcomes": {"50 to 650 °C": "no growth of Rh"}, "°C": [100, 150, 200, 250, 300, 350, 400], "Rh in a cycle": [0, 0, 0, 0, 0, 0, 0], "Rh from the precursor alone, with no sink for its carbon": [0, 0, 0, 0, 0, 0, 0], "Rh from the precursor alone, if its residues can form solids, and its carbon graphite, with no barrier": [0, 0, 0, 0, 0, 0, 0], "C left in broken ligands by its first dose": [0, 0, 0, 0, 0, 0, 0], "at_400_°C_where_the_cycles_give_no_growth": {"left_on_each_nm2": {"I*": 1.8}, "most_limiting_step": "Rh(cod)(Cp)* → Rh(cyclo[CCHCHCHCH])(cod)* + H*, in the dose and purge of Rh(cod)Cp. Its barrier on the bare face is 0.65 eV. Made ten times faster both ways, it raises the growth a few cycles later from 5.2e-06 to 5.2e-05, the most of 36 tried that pile up no residue. Over the last 20 of 200 more cycles the mean growth is 5.5e-05 with that haste, and 5.2e-06 without."}}, "rev-vdW-DF2, if every adsorbate crowds every other": {"50 to 150 °C": "no growth of Rh", "175 to 300 °C": "no growth of Rh, with solid C favoured", "325 °C": "self-limited growth, with solid C favoured", "350 to 650 °C": "self-limited growth"}, "rev-vdW-DF2, if a metal atom can join or leave the film with one halogen, as at a kink": {"50 to 100 °C": "no growth of Rh", "125 to 200 °C": "no growth of Rh, with solid C favoured", "225 to 275 °C": "self-limited growth, with solid C favoured", "300 to 650 °C": "self-limited growth"}}, "one_simulated_cycle": {"about": "Cycle 4 of rev-vdW-DF2's simulation at 350 °C, on each nm². Only the largest amounts are given.", "doses": [{"dose": "Rh(cod)Cp", "gases_given_off_less_taken_up": {"H2(g)": 6.8, "Rh(cod)Cp(g)": -1.4}, "left_after_its_purge": {"I*": 4.3, "CCHCHC*": 2.8, "CCHCHCHC*": 1.3}}, {"dose": "HI", "gases_given_off_less_taken_up": {"HI(g)": -41000, "H2(g)": 21000, "I2(g)": 21000, "I(g)": 3.1, "C2H2(g)": 0.018}, "left_after_its_purge": {"I*": 6.6, "CCHCHC*": 4.0, "CCHCHCHC*": 0.36}}, {"dose": "H2", "gases_given_off_less_taken_up": {"H2(g)": -31, "CH4(g)": 17, "HI(g)": 2.4, "C2H4(g)": 0.39}, "left_after_its_purge": {"I*": 4.3, "C*": 0.062}}]}, "simulated_window_up_to_400_°C": {"rev-vdW-DF2": "300 to 400 °C", "r²SCAN+rVV10": "225 to 400 °C", "optB88-vdW": "325 to 400 °C", "RPBE": "none", "agreement": "The functionals disagree on whether there is one.", "rev-vdW-DF2, if every adsorbate crowds every other": "350 to 400 °C", "rev-vdW-DF2, if a metal atom can join or leave the film with one halogen, as at a kink": "300 to 400 °C", "what the precursor's own deposition leaves of each window if its carbon can also become graphite with no barrier": {"rev-vdW-DF2": "300 to 350 °C", "r²SCAN+rVV10": "225 to 375 °C", "optB88-vdW": "325 to 375 °C"}, "caveat": "Within rev-vdW-DF2's window, a long dose of the precursor by itself favours solid C. It might go on decomposing on that solid, which the model can't show, so a real window may end far lower.", "solids_within_a_cycle": "At 350 °C rev-vdW-DF2 favours solid C after Rh(cod)Cp, by 1.00 eV an atom; and C after HI, by 0.78 eV an atom. The model keeps such atoms on top, for another dose to remove, so a real film may be less pure, or that solid.", "self-limited growth, without the window's other conditions": {"rev-vdW-DF2": "225 to 400 °C", "r²SCAN+rVV10": "225 to 400 °C", "optB88-vdW": "225 to 400 °C", "RPBE": "none"}}}